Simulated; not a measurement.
{"material": "amorphous SiO₂/largely crystalline HfO₂ with an oxide layer of 75% Pr and 25% Zr", "family": "dipole layers between amorphous silica and largely crystalline hafnia", "design": {"dopant": "Zr", "codopant": "Pr", "share": 75}, "added_cations_1e14_per_cm2": {"Pr": 5.44, "Zr": 1.81}, "method": "Learned potentials made this structure. NEP89 quenched the two films, and PET-MAD relaxed them, and then, with every mass set to 25 u, melted the middle of the stack at 5000 K, held it at 3200 K for 4.5 ps, cooled it to 1400 K in 9 ps and then to 100 K, and relaxed it. r²SCAN in our DFT code at 500 eV (PAW, Γ point, dipole correction) then relaxed it for up to 12 steps, towards 0.12 eV/Å. Atoms tagged 0 stayed where the potentials put them, and those tagged 2 moved as one body. The undoped stacks' and crystalline oxides' values were calculated beforehand in our DFT code, with the same PAW files. A threshold shift is the vacuum step of a blank, which is the same stack with a layer of HfO₂, less this stack's. The learned potential is poor for open 4f shells, so it melted La in place of Pr, and only the DFT relaxation tells the two apart. There Pr is trivalent, with its 4f electrons held in the core, so their levels are left out of the gap.", "check_against_measurements": "This method missed its check: for six elements, differences between mean shifts were 0.32 V off, where 0.25 was allowed and predicting no change gives 0.44. That supports a large change's direction, and not its size. The other quantities are unchecked. No measured shift was compared for Pr. No measured shift was compared for Zr.", "limits": "There is no silicon channel, gate metal or fixed charge, and the layer was put at the interface by hand. The potentials have no explicit long-range electrostatics. PET-MAD's energies favour large dipoles more than r²SCAN's do, so it probably exaggerates differences between layers. The slab's free faces can set its gap. The melt's height is fixed by an assumed volume for each oxide, which the added thickness mostly repeats.", "note": "This is one small glass. Its step scatters from glass to glass by 0.6 to 1.2 V, depending on the layer, so only the mean of many is a prediction. A state's shares are as our DFT code divides it among the atoms, and another division would give other shares.", "caution": "Some of these results are doubtful; see the notes after them.", "zero_of_the_shifts": "The blank only adds HfO₂ to HfO₂, which should shift nothing, yet its vacuum step lies 0.26 ± 0.05 V from that of the stack with no layer, for an unknown cause. So the zero of these shifts is unsure by about that much, and those from the blank were mostly more negative than the measured ones.", "threshold_shift_of_all_cells_V": {"mean": -0.411, "standard_error": 0.062, "cells": 128, "mean_from_the_stack_with_no_layer": -0.146}, "r2SCAN": {"vacuum_step_hafnia_less_silica_eV": -0.328, "slab_gap_eV": 3.747, "highest_filled_state_shares": {"O": 0.94, "Si": 0.0, "Hf": 0.05, "Zr": 0.0, "Pr": 0.01}, "lowest_empty_state_shares": {"O": 0.36, "Si": 0.01, "Hf": 0.1, "Zr": 0.01, "Pr": 0.52}, "threshold_shift_V": -0.699, "largest_force_left_eV_per_angstrom": 0.045, "dopants": {"Pr": {"effective_coordination_number": 5.2, "oxygen_bond_angstrom": 2.413, "share_of_its_oxygens_on_Si": 0.33, "share_of_its_oxygens_on_Hf": 0.74}, "Zr": {"effective_coordination_number": 5.56, "oxygen_bond_angstrom": 2.093, "share_of_its_oxygens_on_Si": 0.25, "share_of_its_oxygens_on_Hf": 0.75}}, "Si_O_Si_bridges": 42, "oxygens_on_one_Si": 11, "O_O_bonds": 0}, "structure_from_the_learned_potentials": {"cell_angstrom": [10.5, 10.5, 29.0], "elements": "O Si O Si O O O O O O Si O Si O O O O Si O Si O O O Si O O Si O O O O Si Si Si O O Si O Si O O O O O O O Si Si Si O Si O Si Si O Si O O O O Si O Si Si O O O O O O Si O O Hf O O O O O O O Hf O O Hf O O Hf Hf Hf Hf O O O O O Hf O O O O O Hf O Hf Hf Hf O Hf O Hf Hf O O O Hf O Hf Hf O O O O Hf O O O O O O Hf O O Hf O O Hf O O Hf Hf O O O O Zr O O O O O O O Pr O O Pr O Pr Pr O O Pr Zr Pr", "tags": "100011000101101101011011100110011111000111001110001001111000010000000100112112122211122211122211212112212121122112112112212212222112221121122211111111111111111111111", "positions_angstrom": [[1.683, 3.552, 9.801], [8.499, 0.38, 6.256], [6.005, 5.307, 7.849], [9.253, 5.872, 6.791], [8.877, 2.629, 10.561], [6.884, 3.958, 9.826], [2.183, 1.842, 8.037], [8.112, 10.235, 7.7], [0.698, 2.908, 6.117], [6.146, 9.104, 9.375], [9.8, 2.844, 6.964], [9.203, 5.292, 10.159], [1.026, 2.161, 9.133], [5.594, 0.103, 7.23], [3.219, 4.88, 11.589], [0.856, 0.561, 13.0], [1.512, 9.627, 7.706], [6.115, 7.952, 10.579], [10.091, 1.973, 8.3], [8.627, 6.725, 9.598], [4.348, 3.724, 9.593], [7.318, 10.379, 5.244], [6.868, 1.066, 9.542], [3.653, 6.417, 11.894], [6.662, 8.404, 12.022], [7.854, 5.862, 5.959], [1.434, 7.113, 5.942], [0.729, 9.246, 10.998], [2.83, 8.532, 9.63], [1.994, 0.681, 5.677], [9.397, 4.352, 7.33], [3.851, 2.199, 13.329], [1.186, 1.752, 12.002], [3.102, 3.642, 10.593], [4.445, 0.815, 13.856], [4.715, 7.079, 10.857], [5.011, 2.874, 6.042], [5.503, 6.865, 5.741], [4.252, 7.87, 5.749], [7.061, 6.793, 9.894], [3.178, 9.45, 12.131], [0.94, 1.274, 10.471], [9.069, 6.907, 8.055], [4.816, 9.271, 5.033], [8.822, 0.024, 10.914], [2.14, 7.122, 11.684], [8.22, 4.097, 10.73], [2.5, 8.381, 8.098], [2.096, 2.129, 6.433], [8.59, 2.023, 6.234], [2.232, 8.705, 11.12], [5.71, 4.23, 5.46], [5.738, 3.947, 8.725], [9.655, 9.234, 11.329], [7.956, 4.569, 12.254], [7.851, 1.348, 10.841], [0.527, 3.111, 12.551], [1.685, 7.072, 7.562], [0.053, 6.23, 5.824], [9.991, 10.393, 5.95], [1.025, 9.971, 6.176], [4.069, 6.516, 13.445], [6.66, 10.376, 8.412], [6.28, 5.552, 6.248], [3.852, 8.416, 7.216], [5.303, 1.534, 5.16], [3.381, 3.003, 6.007], [5.571, 2.79, 7.586], [1.128, 8.597, 5.347], [2.602, 2.645, 14.281], [5.718, 0.02, 5.607], [2.946, 6.941, 5.256], [2.94, 6.255, 18.722], [8.602, 1.254, 16.47], [6.435, 9.302, 22.147], [0.039, 1.489, 15.524], [5.175, 7.759, 19.609], [6.433, 4.055, 22.148], [1.542, 1.03, 18.069], [8.186, 3.729, 23.959], [8.185, 8.98, 23.96], [4.683, 5.169, 22.442], [6.849, 0.402, 17.251], [1.081, 0.235, 20.343], [2.92, 4.612, 19.81], [9.934, 9.303, 22.143], [1.192, 1.286, 23.907], [8.184, 10.418, 22.434], [8.177, 4.934, 16.455], [3.201, 7.828, 19.801], [0.435, 3.363, 14.594], [9.937, 1.328, 21.952], [4.686, 1.286, 23.906], [2.931, 4.056, 22.149], [3.12, 2.802, 19.201], [5.542, 9.207, 15.266], [4.686, 10.416, 22.434], [1.629, 3.598, 16.3], [1.182, 3.726, 23.967], [8.997, 3.738, 14.741], [9.448, 8.847, 12.893], [6.434, 6.579, 21.957], [2.934, 7.832, 23.538], [8.278, 5.134, 20.297], [2.934, 2.58, 23.534], [2.203, 1.63, 16.334], [9.935, 2.582, 23.535], [2.769, 9.392, 18.687], [0.662, 9.636, 18.441], [1.18, 8.98, 23.961], [1.184, 5.167, 22.441], [9.823, 6.465, 19.646], [6.598, 4.76, 15.164], [2.937, 1.333, 21.946], [9.07, 6.559, 15.11], [0.558, 6.852, 16.037], [4.68, 3.727, 23.962], [0.174, 9.936, 14.589], [6.571, 6.17, 19.666], [9.937, 4.052, 22.148], [8.177, 1.29, 23.904], [1.017, 5.065, 20.322], [1.19, 6.539, 23.91], [1.183, 10.419, 22.433], [0.276, 8.723, 16.702], [2.939, 6.582, 21.954], [2.933, 9.307, 22.152], [9.934, 6.578, 21.957], [8.186, 6.538, 23.912], [2.054, 10.335, 15.402], [5.568, 0.662, 15.693], [6.432, 1.329, 21.948], [4.686, 8.976, 23.96], [6.435, 7.83, 23.539], [4.947, 3.377, 13.4], [8.246, 0.301, 20.369], [9.935, 7.835, 23.536], [4.789, 5.113, 20.35], [8.099, 7.609, 19.508], [6.432, 2.581, 23.532], [8.186, 5.168, 22.439], [4.684, 6.536, 23.916], [7.068, 1.811, 15.064], [4.617, 10.488, 20.299], [8.746, 10.042, 15.176], [7.063, 3.372, 13.709], [0.966, 5.32, 14.4], [8.582, 3.086, 17.37], [6.864, 5.611, 17.808], [2.978, 2.286, 11.762], [9.305, 7.832, 10.55], [2.579, 6.767, 15.993], [9.511, 0.354, 18.076], [3.564, 4.949, 15.267], [4.149, 1.605, 16.666], [0.892, 8.03, 14.263], [9.552, 1.974, 19.775], [9.936, 5.94, 17.637], [10.318, 6.412, 12.814], [3.384, 8.759, 14.316], [0.721, 7.95, 19.592], [7.137, 1.8, 12.205], [6.689, 9.674, 19.279], [2.936, 0.892, 19.725], [7.414, 8.32, 14.198]]}, "structure_after_r2SCAN": {"cell_angstrom": [10.5, 10.5, 29.0], "elements": "O Si O Si O O O O O O Si O Si O O O O Si O Si O O O Si O O Si O O O O Si Si Si O O Si O Si O O O O O O O Si Si Si O Si O Si Si O Si O O O O Si O Si Si O O O O O O Si O O Hf O O O O O O O Hf O O Hf O O Hf Hf Hf Hf O O O O O Hf O O O O O Hf O Hf Hf Hf O Hf O Hf Hf O O O Hf O Hf Hf O O O O Hf O O O O O O Hf O O Hf O O Hf O O Hf Hf O O O O Zr O O O O O O O Pr O O Pr O Pr Pr O O Pr Zr Pr", "tags": "100011000101101101011011100110011111000111001110001001111000010000000100112112122211122211122211212112212121122112112112212212222112221121122211111111111111111111111", "positions_angstrom": [[1.657, 3.597, 9.742], [8.499, 0.38, 6.256], [6.005, 5.307, 7.849], [9.253, 5.872, 6.791], [8.912, 2.641, 10.492], [6.892, 3.961, 9.82], [2.183, 1.842, 8.037], [8.112, 10.235, 7.7], [0.698, 2.908, 6.117], [6.16, 9.101, 9.355], [9.8, 2.844, 6.964], [9.244, 5.293, 10.086], [1.023, 2.184, 9.11], [5.594, 0.103, 7.23], [3.184, 4.905, 11.525], [0.902, 0.597, 12.914], [1.512, 9.627, 7.706], [6.111, 7.942, 10.551], [10.091, 1.973, 8.3], [8.635, 6.727, 9.588], [4.338, 3.76, 9.552], [7.318, 10.379, 5.244], [6.859, 1.09, 9.509], [3.619, 6.447, 11.791], [6.644, 8.386, 11.992], [7.854, 5.862, 5.959], [1.434, 7.113, 5.942], [0.731, 9.287, 10.904], [2.863, 8.583, 9.611], [1.994, 0.681, 5.677], [9.397, 4.352, 7.33], [3.934, 2.261, 13.19], [1.238, 1.783, 11.934], [3.081, 3.673, 10.529], [4.549, 0.896, 13.722], [4.704, 7.068, 10.757], [5.011, 2.874, 6.042], [5.503, 6.865, 5.741], [4.252, 7.87, 5.749], [7.074, 6.787, 9.884], [3.171, 9.43, 12.12], [0.982, 1.28, 10.422], [9.069, 6.907, 8.055], [4.816, 9.271, 5.033], [8.816, 0.042, 10.842], [2.1, 7.129, 11.563], [8.264, 4.11, 10.674], [2.5, 8.381, 8.098], [2.096, 2.129, 6.433], [8.59, 2.023, 6.234], [2.222, 8.735, 11.086], [5.71, 4.23, 5.46], [5.738, 3.947, 8.725], [9.666, 9.267, 11.259], [8.059, 4.64, 12.186], [7.865, 1.38, 10.785], [0.58, 3.156, 12.438], [1.685, 7.072, 7.562], [0.053, 6.23, 5.824], [9.991, 10.393, 5.95], [1.025, 9.971, 6.176], [4.048, 6.56, 13.33], [6.66, 10.376, 8.412], [6.28, 5.552, 6.248], [3.852, 8.416, 7.216], [5.303, 1.534, 5.16], [3.381, 3.003, 6.007], [5.571, 2.79, 7.586], [1.128, 8.597, 5.347], [2.671, 2.693, 14.122], [5.718, 0.02, 5.607], [2.946, 6.941, 5.256], [3.02, 6.434, 18.486], [8.678, 1.385, 16.285], [6.536, 9.557, 21.883], [0.128, 1.587, 15.375], [5.259, 7.957, 19.342], [6.534, 4.31, 21.885], [1.596, 1.206, 17.863], [8.287, 3.984, 23.696], [8.286, 9.236, 23.696], [4.784, 5.425, 22.178], [6.947, 0.523, 17.091], [1.178, 0.435, 20.09], [3.011, 4.794, 19.577], [10.035, 9.558, 21.88], [1.293, 1.542, 23.643], [8.285, 10.673, 22.17], [8.279, 5.039, 16.325], [3.296, 7.998, 19.57], [0.496, 3.449, 14.462], [10.038, 1.584, 21.689], [4.787, 1.542, 23.642], [3.033, 4.311, 21.885], [3.212, 3.005, 18.931], [5.608, 9.253, 15.185], [4.787, 10.672, 22.171], [1.752, 3.698, 16.129], [1.284, 3.982, 23.703], [9.058, 3.803, 14.645], [9.474, 8.875, 12.815], [6.536, 6.834, 21.694], [3.035, 8.088, 23.275], [8.373, 5.356, 20.051], [3.035, 2.835, 23.27], [2.306, 1.707, 16.133], [10.036, 2.838, 23.271], [2.859, 9.573, 18.462], [0.76, 9.788, 18.231], [1.281, 9.235, 23.697], [1.285, 5.423, 22.178], [9.904, 6.654, 19.426], [6.651, 4.864, 15.028], [3.038, 1.588, 21.683], [9.117, 6.655, 14.894], [0.672, 6.942, 15.852], [4.781, 3.982, 23.699], [0.243, 9.981, 14.501], [6.651, 6.38, 19.431], [10.039, 4.307, 21.884], [8.278, 1.545, 23.64], [1.102, 5.272, 20.058], [1.292, 6.795, 23.647], [1.284, 10.674, 22.17], [0.352, 8.823, 16.503], [3.04, 6.838, 21.691], [3.034, 9.563, 21.888], [10.035, 6.834, 21.693], [8.287, 6.794, 23.649], [2.138, 10.397, 15.265], [5.644, 0.716, 15.56], [6.534, 1.585, 21.684], [4.787, 9.232, 23.696], [6.536, 8.086, 23.275], [4.981, 3.484, 13.258], [8.352, 0.516, 20.126], [10.036, 8.09, 23.272], [4.881, 5.332, 20.087], [8.184, 7.804, 19.24], [6.534, 2.837, 23.268], [8.287, 5.424, 22.176], [4.786, 6.792, 23.653], [7.107, 1.924, 14.939], [4.738, 10.724, 20.032], [8.799, 10.152, 15.041], [7.098, 3.476, 13.62], [1.039, 5.395, 14.272], [8.69, 3.209, 17.264], [6.942, 5.773, 17.592], [3.029, 2.309, 11.649], [9.324, 7.833, 10.527], [2.672, 6.901, 15.83], [9.612, 0.465, 17.832], [3.607, 4.991, 15.072], [4.23, 1.621, 16.558], [0.971, 8.093, 14.105], [9.731, 2.147, 19.465], [9.992, 6.047, 17.41], [10.303, 6.48, 12.7], [3.46, 8.749, 14.302], [0.821, 8.117, 19.362], [7.16, 1.87, 12.134], [6.78, 9.858, 19.094], [3.046, 1.092, 19.462], [7.502, 8.374, 14.15]]}, "notes_on_the_results": {"known_limit": "Where our DFT code holds a lanthanide's 4f shell in the core, it uses pslibrary's PAW files with an added f projector. That projector was set by agreement with VASP, so a repeat in VASP isn't wholly independent. "}, "run_times": ["melt and quench of 2 cells with the learned potential PET-MAD, 64 runs (165 atoms): 2,134 to 5,197 s each on 4 vCPUs (AMD EPYC, Intel Xeon).", "r²SCAN relaxation in our DFT code, 128 runs (165 atoms): 143 to 984 s each on 16 vCPUs (AMD EPYC, Intel Xeon).", "HSE06 single point in our DFT code, 4 runs (165 atoms): 661 to 1,002 s each on 16 vCPUs (AMD EPYC, Intel Xeon)."]}